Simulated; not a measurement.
{"series": "Responses to fields and strains: ZrO2 with 1 X on cation sites and 1 anion vacancy, in a cell of 32 formula units, as a (001) film at 0% strain", "what_changes": "the element X", "about": "These values are gathered from the members' own records, and the series may have further members that aren't given here. A pair of members is compared in the methods that have both. The methods disagree on it if two put it in opposite orders, each by more than any stated margin, and it's otherwise too close to tell if one is within that margin. Signs are counted likewise. A percentage is null where the mean size is within the margin. Agreement between methods doesn't show that they're right.", "quantities": [{"quantity": "the polar phase's static permittivity normal to the film", "methods_and_checks": ["DFT, for one domain at 0 K, from structures that the learned potential PET-MAD proposed. Each functional has its own relaxations. Against measurements, the static permittivity of stress-free cells in r²SCAN+rVV10 had errors of −31 to +145% (8 values) in HfO2 and its alloys and −11 to +27% (6 values) in ZrO2 and its alloys."], "members": [{"member": "Sr", "r²SCAN+rVV10": 27.6, "r²SCAN": 28.5, "PBEsol": 28.4, "LDA": 26.8}, {"member": "Mg", "r²SCAN+rVV10": 27.4, "r²SCAN": 28.2, "PBEsol": 28.2, "LDA": 26.5}, {"member": "Ca", "r²SCAN+rVV10": 27.6, "r²SCAN": 28.4, "PBEsol": 28.4, "LDA": 26.8}, {"member": "Ba", "r²SCAN+rVV10": 27.7, "r²SCAN": 28.6, "PBEsol": 28.5, "LDA": 26.8}, {"member": "Be", "r²SCAN+rVV10": 30.6, "r²SCAN": 32.5, "PBEsol": 30.5, "LDA": 28.1}, {"member": "Zn", "r²SCAN+rVV10": 27.8, "r²SCAN": 28.5, "PBEsol": 28.5, "LDA": 26.9}], "agreement": {"margin": 0.3, "all methods": {"on_each_member's_sign": {"agree": 6, "disagree": 0}, "on_each_pair's_order": {"agree": 5, "disagree": 0, "too_close_to_tell": 10}}, "r²SCAN against r²SCAN+rVV10": {"on_each_member's_sign": {"agree": 6, "disagree": 0}, "on_each_pair's_order": {"agree": 5, "disagree": 0, "too_close_to_tell": 10}, "mean_difference": 1.0, "mean_absolute_difference_as_percent_of_the_mean_size": 3.6, "mean_absolute_difference_in_changes_between_members_as_percent_of_their_mean_size": 38.3}, "PBEsol against r²SCAN+rVV10": {"on_each_member's_sign": {"agree": 6, "disagree": 0}, "on_each_pair's_order": {"agree": 5, "disagree": 0, "too_close_to_tell": 10}, "mean_difference": 0.633, "mean_absolute_difference_in_changes_between_members_as_percent_of_their_mean_size": 28.7}, "LDA against r²SCAN+rVV10": {"on_each_member's_sign": {"agree": 6, "disagree": 0}, "on_each_pair's_order": {"agree": 6, "disagree": 0, "too_close_to_tell": 9}, "mean_difference": -1.13, "mean_absolute_difference_as_percent_of_the_mean_size": 4.0, "mean_absolute_difference_in_changes_between_members_as_percent_of_their_mean_size": 52.7}}}, {"quantity": "the polar phase's e33, in C/m²", "methods_and_checks": ["DFT, for one domain at 0 K, from structures that the learned potential PET-MAD proposed. Each functional has its own relaxations. Signs are for an axis along the polarisation, as counted from the fluorite structure. This quantity wasn't checked against measurements in HfO2 or ZrO2."], "members": [{"member": "Sr", "r²SCAN+rVV10": -1.6, "r²SCAN": -1.4, "PBEsol": -1.49, "LDA": -1.75}, {"member": "Mg", "r²SCAN+rVV10": -1.47, "r²SCAN": -1.31, "PBEsol": -1.38, "LDA": -1.61}, {"member": "Ca", "r²SCAN+rVV10": -1.49, "r²SCAN": -1.29, "PBEsol": -1.38, "LDA": -1.62}, {"member": "Ba", "r²SCAN+rVV10": -1.61, "r²SCAN": -1.42, "PBEsol": -1.52, "LDA": -1.81}, {"member": "Be", "r²SCAN": -2.23, "PBEsol": -1.95, "LDA": -2.05}, {"member": "Zn", "r²SCAN+rVV10": -1.51, "r²SCAN": -1.31, "PBEsol": -1.42, "LDA": -1.67}]}, {"quantity": "the polar phase's d33 with its plane clamped, in pm/V", "methods_and_checks": ["DFT, for one domain at 0 K, from structures that the learned potential PET-MAD proposed. Each functional has its own relaxations. Signs are for an axis along the polarisation, as counted from the fluorite structure. This quantity wasn't checked against measurements in HfO2 or ZrO2."], "members": [{"member": "Sr", "r²SCAN+rVV10": -4.47, "r²SCAN": -3.85, "PBEsol": -4.27, "LDA": -4.88}, {"member": "Mg", "r²SCAN+rVV10": -3.93, "r²SCAN": -3.5, "PBEsol": -3.83, "LDA": -4.29}, {"member": "Ca", "r²SCAN+rVV10": -4.02, "r²SCAN": -3.44, "PBEsol": -3.84, "LDA": -4.36}, {"member": "Ba", "r²SCAN+rVV10": -4.6, "r²SCAN": -4.01, "PBEsol": -4.48, "LDA": -5.18}, {"member": "Be", "r²SCAN": -7.33, "PBEsol": -5.95, "LDA": -5.89}, {"member": "Zn", "r²SCAN+rVV10": -4.1, "r²SCAN": -3.52, "PBEsol": -3.98, "LDA": -4.53}]}, {"quantity": "the tetragonal phase's static permittivity normal to the film, with its fourfold axis in the film's plane", "methods_and_checks": ["DFT, for one domain at 0 K, from structures that the learned potential PET-MAD proposed. Each functional has its own relaxations. Against measurements, the static permittivity of stress-free cells in r²SCAN+rVV10 had errors of −31 to +145% (8 values) in HfO2 and its alloys and −11 to +27% (6 values) in ZrO2 and its alloys."], "members": [{"member": "Sr", "note": "In r²SCAN and PBEsol the tetragonal cell has distorted with the cell's own period, and only 44% of the Hf and Zr that could have eight bonds keep them. That can halve its permittivity. The other methods are in a less distorted form.", "r²SCAN+rVV10": 87.6, "r²SCAN": 45.7, "PBEsol": 43.7, "LDA": 59.3}, {"member": "Mg", "r²SCAN+rVV10": 69.0, "r²SCAN": 83.0, "PBEsol": 77.8, "LDA": 57.2}, {"member": "Ca", "r²SCAN+rVV10": 66.4, "r²SCAN": 79.7, "PBEsol": 73.8, "LDA": 55.0}, {"member": "Ba", "note": "In r²SCAN and PBEsol the tetragonal cell has distorted with the cell's own period, and only 44 to 77% of the Hf and Zr that could have eight bonds keep them. That can halve its permittivity. The tetragonal phase's ions don't respond linearly to fields of ±1 MV/cm in r²SCAN+rVV10, so its linear values may hold only for much smaller ones. The tetragonal phase's atoms moved further after its cell was relaxed, which leaves a stress of 0.4 GPa in PBEsol.", "r²SCAN+rVV10": 66.5, "r²SCAN": 44.9, "PBEsol": 58.0, "LDA": 59.3}, {"member": "Be", "note": "In r²SCAN+rVV10, r²SCAN and PBEsol the tetragonal cell has distorted with the cell's own period, and only 55 to 77% of the Hf and Zr that could have eight bonds keep them. That can halve its permittivity.", "r²SCAN+rVV10": 52.1, "r²SCAN": 41.4, "PBEsol": 51.2, "LDA": 51.9}, {"member": "Zn", "r²SCAN+rVV10": 65.0, "r²SCAN": 75.8, "PBEsol": 71.9, "LDA": 55.2}], "agreement": {"margin": 0.6, "all methods": {"on_each_member's_sign": {"agree": 6, "disagree": 0}, "on_each_pair's_order": {"agree": 6, "disagree": 8, "too_close_to_tell": 1}}, "r²SCAN against r²SCAN+rVV10": {"on_each_member's_sign": {"agree": 6, "disagree": 0}, "on_each_pair's_order": {"agree": 10, "disagree": 4, "too_close_to_tell": 1}, "mean_difference": -6.02, "mean_absolute_difference_as_percent_of_the_mean_size": 27.6, "mean_absolute_difference_in_changes_between_members_as_percent_of_their_mean_size": 214.0}, "PBEsol against r²SCAN+rVV10": {"on_each_member's_sign": {"agree": 6, "disagree": 0}, "on_each_pair's_order": {"agree": 8, "disagree": 6, "too_close_to_tell": 1}, "mean_difference": -5.03, "mean_absolute_difference_as_percent_of_the_mean_size": 18.8, "mean_absolute_difference_in_changes_between_members_as_percent_of_their_mean_size": 168.2}, "LDA against r²SCAN+rVV10": {"on_each_member's_sign": {"agree": 6, "disagree": 0}, "on_each_pair's_order": {"agree": 11, "disagree": 1, "too_close_to_tell": 3}, "mean_difference": -11.5, "mean_absolute_difference_as_percent_of_the_mean_size": 16.9, "mean_absolute_difference_in_changes_between_members_as_percent_of_their_mean_size": 82.2}}}, {"quantity": "the monoclinic phase's static permittivity normal to the film, with its long axis (when stress-free) along the film's normal and its twofold axis in the film's plane", "methods_and_checks": ["DFT, for one domain at 0 K, from structures that the learned potential PET-MAD proposed. Each functional has its own relaxations. Against measurements, the static permittivity of stress-free cells in r²SCAN+rVV10 had errors of −31 to +145% (8 values) in HfO2 and its alloys and −11 to +27% (6 values) in ZrO2 and its alloys."], "members": [{"member": "Sr", "r²SCAN+rVV10": 16.7, "r²SCAN": 17.1, "PBEsol": 17.3, "LDA": 16.2}, {"member": "Mg", "r²SCAN+rVV10": 16.3, "r²SCAN": 16.7, "PBEsol": 16.9, "LDA": 15.9}, {"member": "Ca", "r²SCAN+rVV10": 16.4, "r²SCAN": 16.8, "PBEsol": 17.0, "LDA": 16.0}, {"member": "Ba", "r²SCAN+rVV10": 17.0, "r²SCAN": 17.5, "PBEsol": 17.6, "LDA": 16.5}, {"member": "Be", "r²SCAN+rVV10": 16.3, "r²SCAN": 16.7, "PBEsol": 16.9, "LDA": 16.0}, {"member": "Zn", "r²SCAN+rVV10": 16.5, "r²SCAN": 17.0, "PBEsol": 17.2, "LDA": 16.2}], "agreement": {"margin": 0.2, "all methods": {"on_each_member's_sign": {"agree": 6, "disagree": 0}, "on_each_pair's_order": {"agree": 6, "disagree": 0, "too_close_to_tell": 9}}, "r²SCAN against r²SCAN+rVV10": {"on_each_member's_sign": {"agree": 6, "disagree": 0}, "on_each_pair's_order": {"agree": 8, "disagree": 0, "too_close_to_tell": 7}, "mean_difference": 0.433, "mean_absolute_difference_as_percent_of_the_mean_size": 2.6, "mean_absolute_difference_in_changes_between_members_as_percent_of_their_mean_size": 16.7}, "PBEsol against r²SCAN+rVV10": {"on_each_member's_sign": {"agree": 6, "disagree": 0}, "on_each_pair's_order": {"agree": 8, "disagree": 0, "too_close_to_tell": 7}, "mean_difference": 0.617, "mean_absolute_difference_as_percent_of_the_mean_size": 3.7, "mean_absolute_difference_in_changes_between_members_as_percent_of_their_mean_size": 10.4}, "LDA against r²SCAN+rVV10": {"on_each_member's_sign": {"agree": 6, "disagree": 0}, "on_each_pair's_order": {"agree": 6, "disagree": 0, "too_close_to_tell": 9}, "mean_difference": -0.4, "mean_absolute_difference_in_changes_between_members_as_percent_of_their_mean_size": 33.3}}}]}